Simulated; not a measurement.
{"formula": "Cu2HgSiTe4", "space_group": "I-42m", "property": "point defect", "of": {"defect": "Sm on Hg's site"}, "method": {"name": "HSE06 supercell at one k-point, with the atoms relaxed from where r²SCAN+rVV10 left them after a search in PBEsol, and corrected for its size, with r²SCAN+rVV10's changes of energy in a larger supercell of 128 atoms, with the 4f electrons of Sm held in the core, as many as Sm³⁺ has", "program": "VASP 6.6.1, with our DFT code for the band gap and the permittivities, and pydefect 0.10.1 for the correction", "known_error": "This sort of defect wasn't checked systematically, but donors' levels deeper than 0.1 eV were 0.3 eV from measured ones on average, and anion vacancies' 0.5 eV; any level at which the 4f shell of Sm gains or loses an electron is missing, and so is any charge that needs one; those tests had no larger supercell and no relaxation in the hybrid."}, "notes": ["Only the nearest neighbours are listed, so longer bonds may be left out.", "A shallow level's depth isn't the hybrid's own, since the model takes its mass and permittivity from the study in r²SCAN.", "The remaining notes are on the crystal's structure and ground state.", "The ground state's two gaps alone don't show whether spin–orbit coupling has inverted the bands.", "r²SCAN+rVV10 puts Cu's and Ag's filled d levels too high, so such a compound's gap is typically 0.6 to 1.1 eV too narrow, and can close.", "With spin–orbit coupling a gap in r²SCAN+rVV10 is usually too narrow, unless the bands are inverted, so it needn't be nearer the real one than the gap without."], "caution": "Some of these results are doubtful; see the notes after them.", "values": {"host_band_gap_eV": 0.84, "stable_charges": [1, 0], "transition_levels": [{"charges": "+1/0", "above_valence_band_eV": 0.84, "below_conduction_band_eV": 0.0, "kind": "shallow donor"}]}, "structure": {"cell": {"a": 6.116, "c": 11.78}, "sites": [["Cu", "4d", 0, 0.5, 0.25], ["Hg", "2a", 0, 0, 0], ["Si", "2b", 0, 0, 0.5], ["Te", "8i", 0.2295, 0.2295, 0.3646]], "relaxed_in": "r²SCAN+rVV10", "starting_structure": "a calculated one from the Materials Project"}, "ground_state": {"method": "r²SCAN+rVV10", "program": "our DFT code", "energy_above_hull_meV_per_atom": 0, "magnetic_order": "none"}, "notes_on_the_results": {"notes": ["Charges from +1 to −1 were calculated, in a supercell of 48 atoms whose images lie 11.3 Å apart. There, at one mean-value k-point, away from Γ, VASP relaxed 14 defect structures with PBEsol, and then, with r²SCAN+rVV10, the best at each charge that the defect held. A relaxation stops, often at its first step in the second functional, once it is predicted to gain under 4 meV more in the first or 8 meV in the second, and that gain is counted. One that runs out of steps may have up to 50 meV left. The size correction (after Kumagai and Oba) uses a static permittivity of 13.5 to 16.0 by axis, from our DFT code's perturbation theory with r²SCAN. That functional gives this crystal a direct gap of only 0.36 eV, so the permittivity is a rough one, from a coarse k-mesh that avoids the points of high symmetry.", "VASP then relaxed the perfect cell and three of the defect's structures in HSE06, on the same lattice but without dispersion forces. The perfect cell's atoms moved by up to 0.03 Å, which gained 0.10 eV, and the defect's structures were given the same moves beforehand. The valence-band top is the perfect cell's highest level, moved by r²SCAN's step from its k-point to the true top. The gap of 0.84 eV is HSE06's by our DFT code on r²SCAN's structure, less the 0.01 eV by which relaxing narrowed it at the cell's k-point. These values leave out spin–orbit coupling, which narrows the ground state's gap by 0.16 eV.", "With r²SCAN+rVV10, VASP also relaxed the states that are stable or nearly so in a larger supercell, of 128 atoms whose images lie 17.0 Å apart, and corrected them likewise. That changed their energies by +0.13 eV at +1 and +0.21 eV at 0. HSE06 wasn't run in that cell, and its energies at those charges are given the same changes.", "As the Fermi level rises through the gap, the defect's charge goes from +1 to 0. (+1/0) is shallow: no deeper state of its electron was found, and a hydrogen-like model with a calculated band mass of 0.16 free-electron masses binds it by under 0.01 eV. No negative state was found to be stable in the gap (though the crossing (+1/−1) lies only 0.27 eV inside the conduction band).", "Counting from the valence-band top, the study from r²SCAN+rVV10's energies, in HSE06's gap of 0.85 eV on r²SCAN's structure, has (+1/0) shallow, under 0.01 eV from the conduction-band bottom by a hydrogen-like model.", "At a charge of +1, it has 6 Te at 2.98 to 3.53 Å, 2 Cu at 3.03 Å and 1 Si at 3.31 Å, where Hg had 4 Te at 2.83 Å (of which 1 Te is now 4.19 Å away), and lies 1.8 Å off the site.", "At a charge of −1 it can rearrange, but the best such structure that was found misses being stable by 0.55 eV where it comes nearest: it has 1 Si at 2.67 Å, 2 Cu at 2.99 Å and 4 Te at 3.04 to 3.23 Å, where Hg had 4 Te at 2.83 Å (of which 1 Te is now 4.60 Å away), and lies 2.2 Å off the site.", "The defect's own relaxation in HSE06 gained 0.03 eV at +1, 0.02 eV at 0 and 0.02 eV at −1.", "The 4f electrons of Sm are held in the core, so any band edge, level or trapping that they would bring is left out. At a charge of −1 the extra electrons spread widely from each of the search's usual starting structures that settled in PBEsol, whose conduction band lies too low. So four distorted starting structures were relaxed again at a k-point where that band lies 0.42 eV higher. None gave a settled structure with those electrons localised in the gap. A DX centre isn't ruled out."]}, "run_times": {"this_property": ["Our DFT code, r²SCAN single point, 2 runs (8 atoms): 7 s (75 k-points) and 16 s (200 k-points) on 4 vCPUs (AMD EPYC).", "Our DFT code, r²SCAN single point with band energies, 4 runs (8 atoms, 5×5×5 k-mesh): from 11 s (bands at 3 k-points) to 19 s (bands at 70 k-points) on 4 vCPUs (AMD EPYC), summing to 55 s.", "Our DFT code, HSE06 single point with band energies (8 atoms, 75 k-points, bands at 2 k-points): 59 s on 16 vCPUs (AMD EPYC).", "Our DFT code, HSE06 single point (8 atoms, 75 k-points): 40 s on 16 vCPUs (AMD EPYC).", "Our DFT code, r²SCAN DFPT permittivity and Born charges with their ground state (8 atoms, 75 k-points): 3.9 min on 16 vCPUs (AMD EPYC).", "Our DFT code, r²SCAN DFPT Γ-point phonons with their ground state (8 atoms, 75 k-points): 12 min on 16 vCPUs (AMD EPYC).", "pydefect, finite-size charge corrections, 15 runs: 2 to 3 s each on 4 vCPUs (AMD EPYC), summing to 38 s.", "Its runs, timed or not, include those on the perfect crystal, and the semilocal search for the defect's structures."]}}